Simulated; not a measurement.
{"formula": "Dy2OS2", "space_group": "P2_1/c", "property": "point defect", "of": {"defect": "Cl on S's site", "site": ["S", "4e", 0.1801, 0.6344, 0.5754]}, "method": {"name": "HSE06 supercell at one k-point, with the atoms held where r²SCAN left them after a search in PBEsol, and corrected for its size", "program": "VASP 6.6.1, with our DFT code for the band gap and the permittivities, and pydefect 0.10.1 for the correction"}, "notes": ["Charges from +1 to −1 were calculated, in a supercell of 60 atoms whose images lie 9.7 Å apart. There, at one mean-value k-point, away from Γ, VASP relaxed eleven defect structures with PBEsol, and then, with r²SCAN, the best at each charge that the defect held. A relaxation stops, often at its first step in the second functional, once it is predicted to gain under 4 meV more in the first or 8 meV in the second, and that gain is counted. One that runs out of steps may have up to 50 meV left. The size correction (after Kumagai and Oba) uses a static permittivity of 15.8 to 16.8 by axis. Of two sites it is on the one that is lowest at a charge of +1, by 0.09 eV in PBEsol. Its other charges were started only there, and on another site its levels may differ.", "Only the nearest neighbours are listed, so longer bonds may be left out.", "The remaining notes are on the crystal's structure and ground state.", "Dy is calculated as trivalent, with its 4f electrons held in the core, so their moment and levels are left out. Its PAW file is pslibrary's, regenerated with an added f projector that was set by agreement with VASP.", "The gap in r²SCAN is usually too narrow, but the 4f levels that are left out, above all Pr's and Tb's, can really lie inside a wide gap, and make the real one narrower still."], "caution": "Some of these results are doubtful; see the notes after them.", "values": {"host_band_gap_eV": 3.54, "stable_charges": [1, 0], "transition_levels": [{"charges": "+1/0", "above_valence_band_eV": 3.45, "below_conduction_band_eV": 0.09, "kind": "shallow donor"}]}, "structure": {"cell": {"a": 8.256, "b": 6.879, "c": 6.849, "beta": 99.44}, "sites": [["Dy", "4e", 0.0763, 0.1434, 0.3218], ["Dy", "4e", 0.3613, 0.5539, 0.2497], ["O", "4e", 0.1166, 0.0871, 0.6498], ["S", "4e", 0.1801, 0.6344, 0.5754], ["S", "4e", 0.4236, 0.2229, 0.4697]], "relaxed_in": "r²SCAN", "starting_structure": "a measured one from the Crystallography Open Database"}, "ground_state": {"method": "r²SCAN", "program": "our DFT code", "energy_above_hull_meV_per_atom": 9, "magnetic_order_without_4f_moments": "none"}, "notes_on_the_results": {"notes": ["VASP then ran HSE06 on two of the defect's structures and on the perfect cell, with the atoms held. Those are the states that were stable in r²SCAN or might become so, and the hybrid hasn't tested any other charge. The valence-band top is the perfect cell's highest level, moved by r²SCAN's step from its k-point to the true top, and the gap of 3.5 eV is HSE06's by our DFT code. The 4f electrons of Dy are held in the core, so any band edge, level or trapping that they would bring is left out.", "As the Fermi level rises through the gap, the defect's charge goes from +1 to 0. (+1/0) is shallow: no deeper state of its electron was found, and a hydrogen-like model with a calculated band mass of 1.8 free-electron masses binds it by roughly 0.091 eV. No negative state was found to be stable in the gap.", "Counting from the valence-band top, the study from r²SCAN's energies, in the same gap, has (+1/0) shallow, about 0.091 eV from the conduction-band bottom by a hydrogen-like model.", "At a charge of +1, it has 5 Dy at 2.82 to 3.33 Å, 4 O at 3.17 to 3.32 Å and 1 S at 3.42 Å, where S had 5 Dy at 2.77 to 3.16 Å, 4 O at 3.21 to 3.34 Å and 1 S at 3.48 Å.", "In HSE06 some of the charge is in a band at a charge of 0, so that state is left out.", "At a charge of −1 the extra electrons spread widely from each of the search's usual starting structures that settled in PBEsol, whose conduction band lies too low. So four distorted starting structures were relaxed again at a k-point where that band lies 0.07 eV higher. None gave a settled structure with those electrons localised in the gap. A DX centre isn't ruled out.", "These further numbers aren't settled. A state at a charge of 0 isn't counted, since some of the charge is in a band. If it is counted, then by HSE06's own states, at +1 and 0, (+1/0) lies 0.22 eV below the conduction-band bottom. The energy of so spread an electron depends on the cell. At its one k-point, the perfect crystal's lowest empty level lies 0.04 eV above the conduction-band bottom, and the electron gains up to 0.11 eV by exchange with itself.", "A shallow level's depth isn't the hybrid's own, since the model takes its mass and permittivity from the study in r²SCAN. HSE06 often makes so wide a gap too narrow, by a few tenths of an eV or, in the widest, by over 2 eV, so levels may lie further from one edge or both than is given, and one just inside the true gap may be missed."], "on_the_method": {"known_error": "Twenty donors' levels were 0.13 eV from measured ones on average, but the eight deeper than 0.1 eV were 0.3 off and the worst 1.2."}}, "run_times": {"this_property": ["Our DFT code, r²SCAN single point (20 atoms, 30 k-points): 12 s on 4 vCPUs (AMD EPYC).", "Our DFT code, HSE06 single point with band energies (20 atoms, 30 k-points, bands at 1 k-point): 2.5 min on 16 vCPUs (AMD EPYC).", "Our DFT code, r²SCAN single point with band energies (20 atoms, 54 k-points, bands at 4 k-points): 19 s on 4 vCPUs (AMD EPYC).", "Our DFT code, r²SCAN DFPT Γ-point phonons, permittivity and Born charges with their ground state (20 atoms, 30 k-points, 288-point k-mesh for the field's response in a reduced basis): 11 min on 16 vCPUs (AMD EPYC).", "pydefect, finite-size charge corrections, 13 runs: 2 to 3 s each on 4 vCPUs, summing to 28 s.", "Its runs, timed or not, include those on the perfect crystal, and the semilocal search for the defect's structures."]}}